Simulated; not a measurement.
{"material": "amorphous Hf₀.₆Al₀.₄O₁.₃₁N₀.₃₃ on 4H-SiC", "family": "amorphous insulators on GaN and silicon carbide", "design": {"channel": "4H-SiC", "host": "Hf", "guest": "Al", "share": 0.4, "nitrogen": 0.2}, "what": "one periodic stack of amorphous Hf₀.₆Al₀.₄O₁.₃₁N₀.₃₃ and 4H-SiC(0001), with two interfaces", "formula": "Al16Hf24C120H24N16O60Si120", "method": "Quenched from the melt with the learned potential PET-MAD, and partly relaxed in r²SCAN with the channel's inner planes held. The barriers use this stack's line-up, HSE06 edges for the channel, and dielectric-dependent PBE0 edges for the vibrating glass. The channel is two mirrored halves, whose backs are capped with hydrogen and face each other across a gap.", "check_against_measurements": {"summary": "Barriers for holes were compared with 18 photoemission values from three groups, mostly of simple oxides on GaN. A change of insulator within one group's values was 0.63 eV off, against 1.03 eV for predicting no change, but among the metal oxides alone it was hardly better than predicting no change. Barriers for electrons failed the same check (1.6 eV off, no better than no change), and oxynitrides, the interface's own dipole and the other properties are unchecked.", "properties": {"barrier for holes": {"bar": "missed, with an error in a change of 0.63 eV, where 0.5 was allowed and predicting no change gives 1.03", "least_change_taken_as_resolved": "0.65 eV"}}, "failed": {"barrier for electrons": "an error in a change of 1.63 eV, against a bar of 0.50 and 1.60 for predicting no change"}}, "known_limit": "Against 12 measured cases on GaN and SiC, ten of this method's conduction edges were within about 0.8 eV, as often high as low. MgO's was about 3 eV too low, and that of an oxide of Al and Ti 1.5 eV too high. So a change in the barrier for electrons between insulators was no better than predicting none.", "caveats": ["By our own rule, a cell is partly crystallised if its cations' strongest Bragg peak is over half a perfect crystal's. Glassy ones have 0.15 to 0.4 of it, and some lie between.", "The hybrid's gaps of these glasses can miss those of real films by about 2 eV either way. Silica's is 9.9 eV against a measured 8.9 (Afanas'ev and Stesmans, 2000), and MgO's barriers on GaN are 2.3 eV for holes and 0.1 for electrons, against a measured 1.2 and 2.8 (Supardan and colleagues, 2019)."], "against_photoemission": "This very pair wasn't compared. In the check's Al₂Hf₂O₇ on 4H-SiC, the insulator's conduction edge over the channel's valence edge is 0.24 eV below one group's measured value, and the barrier for holes is 1.01 eV above one group's measured value. Nitrogen moves the valence edge, and this design may miss by another amount.", "quench_ps": 13.8, "partly_crystallised": false, "strongest_bragg_peak_of_the_cations": 0.417, "barriers_ev": {"electrons": 0.733, "holes": 1.197}, "r2scan_gap_at_one_k_point_ev": 2.323, "largest_force_left_ev_angstrom": 0.082, "structure_from_learned_potential": {"lattice_angstrom": [[9.228, 5.328, 0.0], [-9.228, 5.328, 0.0], [0.0, 0.0, 45.085]], "sites_fractional": [["Si", 0.9979, 0.5037, 0.6079], ["Si", 0.1668, 0.8372, 0.6059], ["Si", 0.0034, 0.004, 0.6089], ["Si", 0.1675, 0.3353, 0.6087], ["Si", 0.3359, 0.6717, 0.6081], ["Si", 0.3324, 0.17, 0.6089], ["Si", 0.4955, 0.5003, 0.6091], ["Si", 0.6676, 0.8396, 0.6086], ["Si", 0.5035, 0.007, 0.6069], ["Si", 0.6677, 0.3384, 0.6083], ["Si", 0.8348, 0.6738, 0.6084], ["Si", 0.8385, 0.1754, 0.6101], ["C", 0.1668, 0.6691, 0.5941], ["C", 0.335, 0.0038, 0.5939], ["C", 0.1664, 0.169, 0.5941], ["C", 0.3323, 0.5024, 0.5943], ["C", 0.5029, 0.8394, 0.5938], ["C", 0.5, 0.3368, 0.5945], ["C", 0.665, 0.6696, 0.5958], ["C", 0.8359, 0.005, 0.5955], ["C", 0.6706, 0.1722, 0.5943], ["C", 0.8325, 0.5055, 0.5941], ["C", 0.0002, 0.8378, 0.5935], ["C", 0.0024, 0.3386, 0.5947], ["Si", 0.1665, 0.6665, 0.552], ["Si", 0.3338, 0.0008, 0.5519], ["Si", 0.1664, 0.1668, 0.5523], ["Si", 0.3328, 0.4999, 0.5523], ["Si", 0.5008, 0.8345, 0.5519], ["Si", 0.4998, 0.334, 0.5524], ["Si", 0.6661, 0.6668, 0.5526], ["Si", 0.8339, 0.0011, 0.5527], ["Si", 0.6676, 0.1675, 0.5522], ["Si", 0.8329, 0.5009, 0.5521], ["Si", 0.9998, 0.8342, 0.5518], ["Si", 0.0004, 0.3341, 0.5524], ["C", 0.1667, 0.5, 0.5381], ["C", 0.3333, 0.8333, 0.5381], ["C", 0.1667, 1.0, 0.5381], ["C", 0.3333, 0.3333, 0.5381], ["C", 0.5, 0.6667, 0.5381], ["C", 0.5, 0.1667, 0.5381], ["C", 0.6667, 0.5, 0.5381], ["C", 0.8333, 0.8333, 0.5381], ["C", 0.6667, 1.0, 0.5381], ["C", 0.8333, 0.3333, 0.5381], ["C", 0.0, 0.6667, 0.5381], ["C", 0.0, 0.1667, 0.5381], ["Si", 0.1667, 0.5, 0.4961], ["Si", 0.3333, 0.8333, 0.4961], ["Si", 0.1667, 1.0, 0.4961], ["Si", 0.3333, 0.3333, 0.4961], ["Si", 0.5, 0.6667, 0.4961], ["Si", 0.5, 0.1667, 0.4961], ["Si", 0.6667, 0.5, 0.4961], ["Si", 0.8333, 0.8333, 0.4961], ["Si", 0.6667, 1.0, 0.4961], ["Si", 0.8333, 0.3333, 0.4961], ["Si", 0.0, 0.6667, 0.4961], ["Si", 0.0, 0.1667, 0.4961], ["C", 0.1667, 0.6667, 0.4822], ["C", 0.3333, 0.0, 0.4822], ["C", 0.1667, 0.1667, 0.4822], ["C", 0.3333, 0.5, 0.4822], ["C", 0.5, 0.8333, 0.4822], ["C", 0.5, 0.3333, 0.4822], ["C", 0.6667, 0.6667, 0.4822], ["C", 0.8333, 0.0, 0.4822], ["C", 0.6667, 0.1667, 0.4822], ["C", 0.8333, 0.5, 0.4822], ["C", 0.0, 0.8333, 0.4822], ["C", 0.0, 0.3333, 0.4822], ["Si", 0.1667, 0.6667, 0.4403], ["Si", 0.3333, 0.0, 0.4403], ["Si", 0.1667, 0.1667, 0.4403], ["Si", 0.3333, 0.5, 0.4403], ["Si", 0.5, 0.8333, 0.4403], ["Si", 0.5, 0.3333, 0.4403], ["Si", 0.6667, 0.6667, 0.4403], ["Si", 0.8333, 0.0, 0.4403], ["Si", 0.6667, 0.1667, 0.4403], ["Si", 0.8333, 0.5, 0.4403], ["Si", 0.0, 0.8333, 0.4403], ["Si", 0.0, 0.3333, 0.4403], ["C", 1.0, 0.5, 0.4265], ["C", 0.1667, 0.8333, 0.4265], ["C", 0.0, 0.0, 0.4265], ["C", 0.1667, 0.3333, 0.4265], ["C", 0.3333, 0.6667, 0.4265], ["C", 0.3333, 0.1667, 0.4265], ["C", 0.5, 0.5, 0.4265], ["C", 0.6667, 0.8333, 0.4265], ["C", 0.5, 1.0, 0.4265], ["C", 0.6667, 0.3333, 0.4265], ["C", 0.8333, 0.6667, 0.4265], ["C", 0.8333, 0.1667, 0.4265], ["Si", 1.0, 0.5, 0.3844], ["Si", 0.1667, 0.8333, 0.3844], ["Si", 0.0, 0.0, 0.3844], ["Si", 0.1667, 0.3333, 0.3844], ["Si", 0.3333, 0.6667, 0.3844], ["Si", 0.3333, 0.1667, 0.3844], ["Si", 0.5, 0.5, 0.3844], ["Si", 0.6667, 0.8333, 0.3844], ["Si", 0.5, 1.0, 0.3844], ["Si", 0.6667, 0.3333, 0.3844], ["Si", 0.8333, 0.6667, 0.3844], ["Si", 0.8333, 0.1667, 0.3844], ["C", 0.1667, 0.6667, 0.3705], ["C", 0.3333, 0.0, 0.3705], ["C", 0.1667, 0.1667, 0.3705], ["C", 0.3333, 0.5, 0.3705], ["C", 0.5, 0.8333, 0.3705], ["C", 0.5, 0.3333, 0.3705], ["C", 0.6667, 0.6667, 0.3705], ["C", 0.8333, 0.0, 0.3705], ["C", 0.6667, 0.1667, 0.3705], ["C", 0.8333, 0.5, 0.3705], ["C", 0.0, 0.8333, 0.3705], ["C", 0.0, 0.3333, 0.3705], ["H", 0.1667, 0.6667, 0.3467], ["H", 0.3333, 0.0, 0.3467], ["H", 0.1667, 0.1667, 0.3467], ["H", 0.3333, 0.5, 0.3467], ["H", 0.5, 0.8333, 0.3467], ["H", 0.5, 0.3333, 0.3467], ["H", 0.6667, 0.6667, 0.3467], ["H", 0.8333, 0.0, 0.3467], ["H", 0.6667, 0.1667, 0.3467], ["H", 0.8333, 0.5, 0.3467], ["H", 0.0, 0.8333, 0.3467], ["H", 0.0, 0.3333, 0.3467], ["Si", 0.005, 0.4991, 0.0003], ["Si", 0.1682, 0.8325, 0.0006], ["Si", 0.0049, 0.9988, 0.9996], ["Si", 0.1688, 0.3315, 0.0009], ["Si", 0.3357, 0.6661, 0.001], ["Si", 0.3348, 0.1644, 0.9995], ["Si", 0.5, 0.4988, 0.0011], ["Si", 0.6686, 0.8327, 0.9993], ["Si", 0.4977, 0.9942, 0.0001], ["Si", 0.6691, 0.3336, 0.0002], ["Si", 0.8325, 0.6644, 0.0009], ["Si", 0.8332, 0.1658, 0.0009], ["C", 0.1687, 0.6664, 0.014], ["C", 0.3345, 0.9982, 0.014], ["C", 0.1686, 0.165, 0.0137], ["C", 0.3338, 0.4996, 0.0144], ["C", 0.5018, 0.8316, 0.0141], ["C", 0.5005, 0.3314, 0.0138], ["C", 0.6673, 0.6663, 0.0143], ["C", 0.8371, 0.0, 0.0132], ["C", 0.6645, 0.1631, 0.0136], ["C", 0.8377, 0.5003, 0.014], ["C", 0.0009, 0.8313, 0.0137], ["C", 0.0007, 0.3313, 0.0142], ["Si", 0.1668, 0.6667, 0.0561], ["Si", 0.3338, 1.0, 0.0559], ["Si", 0.1669, 0.1663, 0.0558], ["Si", 0.3335, 0.5001, 0.0562], ["Si", 0.5004, 0.8331, 0.056], ["Si", 0.4999, 0.3327, 0.0557], ["Si", 0.6667, 0.6668, 0.056], ["Si", 0.8343, 0.0001, 0.0556], ["Si", 0.6658, 0.1658, 0.0558], ["Si", 0.8342, 0.5003, 0.0559], ["Si", 0.0001, 0.833, 0.0559], ["Si", 0.9999, 0.3329, 0.0561], ["C", 0.1667, 0.5, 0.0697], ["C", 0.3333, 0.8333, 0.0697], ["C", 0.1667, 1.0, 0.0697], ["C", 0.3333, 0.3333, 0.0697], ["C", 0.5, 0.6667, 0.0697], ["C", 0.5, 0.1667, 0.0697], ["C", 0.6667, 0.5, 0.0697], ["C", 0.8333, 0.8333, 0.0697], ["C", 0.6667, 1.0, 0.0697], ["C", 0.8333, 0.3333, 0.0697], ["C", 0.0, 0.6667, 0.0697], ["C", 0.0, 0.1667, 0.0697], ["Si", 0.1667, 0.5, 0.1117], ["Si", 0.3333, 0.8333, 0.1117], ["Si", 0.1667, 1.0, 0.1117], ["Si", 0.3333, 0.3333, 0.1117], ["Si", 0.5, 0.6667, 0.1117], ["Si", 0.5, 0.1667, 0.1117], ["Si", 0.6667, 0.5, 0.1117], ["Si", 0.8333, 0.8333, 0.1117], ["Si", 0.6667, 1.0, 0.1117], ["Si", 0.8333, 0.3333, 0.1117], ["Si", 0.0, 0.6667, 0.1117], ["Si", 0.0, 0.1667, 0.1117], ["C", 0.1667, 0.6667, 0.1257], ["C", 0.3333, 0.0, 0.1257], ["C", 0.1667, 0.1667, 0.1257], ["C", 0.3333, 0.5, 0.1257], ["C", 0.5, 0.8333, 0.1257], ["C", 0.5, 0.3333, 0.1257], ["C", 0.6667, 0.6667, 0.1257], ["C", 0.8333, 0.0, 0.1257], ["C", 0.6667, 0.1667, 0.1257], ["C", 0.8333, 0.5, 0.1257], ["C", 0.0, 0.8333, 0.1257], ["C", 0.0, 0.3333, 0.1257], ["Si", 0.1667, 0.6667, 0.1676], ["Si", 0.3333, 0.0, 0.1676], ["Si", 0.1667, 0.1667, 0.1676], ["Si", 0.3333, 0.5, 0.1676], ["Si", 0.5, 0.8333, 0.1676], ["Si", 0.5, 0.3333, 0.1676], ["Si", 0.6667, 0.6667, 0.1676], ["Si", 0.8333, 0.0, 0.1676], ["Si", 0.6667, 0.1667, 0.1676], ["Si", 0.8333, 0.5, 0.1676], ["Si", 0.0, 0.8333, 0.1676], ["Si", 0.0, 0.3333, 0.1676], ["C", 1.0, 0.5, 0.1814], ["C", 0.1667, 0.8333, 0.1814], ["C", 0.0, 0.0, 0.1814], ["C", 0.1667, 0.3333, 0.1814], ["C", 0.3333, 0.6667, 0.1814], ["C", 0.3333, 0.1667, 0.1814], ["C", 0.5, 0.5, 0.1814], ["C", 0.6667, 0.8333, 0.1814], ["C", 0.5, 1.0, 0.1814], ["C", 0.6667, 0.3333, 0.1814], ["C", 0.8333, 0.6667, 0.1814], ["C", 0.8333, 0.1667, 0.1814], ["Si", 1.0, 0.5, 0.2234], ["Si", 0.1667, 0.8333, 0.2234], ["Si", 0.0, 0.0, 0.2234], ["Si", 0.1667, 0.3333, 0.2234], ["Si", 0.3333, 0.6667, 0.2234], ["Si", 0.3333, 0.1667, 0.2234], ["Si", 0.5, 0.5, 0.2234], ["Si", 0.6667, 0.8333, 0.2234], ["Si", 0.5, 1.0, 0.2234], ["Si", 0.6667, 0.3333, 0.2234], ["Si", 0.8333, 0.6667, 0.2234], ["Si", 0.8333, 0.1667, 0.2234], ["C", 0.1667, 0.6667, 0.2374], ["C", 0.3333, 0.0, 0.2374], ["C", 0.1667, 0.1667, 0.2374], ["C", 0.3333, 0.5, 0.2374], ["C", 0.5, 0.8333, 0.2374], ["C", 0.5, 0.3333, 0.2374], ["C", 0.6667, 0.6667, 0.2374], ["C", 0.8333, 0.0, 0.2374], ["C", 0.6667, 0.1667, 0.2374], ["C", 0.8333, 0.5, 0.2374], ["C", 0.0, 0.8333, 0.2374], ["C", 0.0, 0.3333, 0.2374], ["H", 0.1667, 0.6667, 0.2611], ["H", 0.3333, 0.0, 0.2611], ["H", 0.1667, 0.1667, 0.2611], ["H", 0.3333, 0.5, 0.2611], ["H", 0.5, 0.8333, 0.2611], ["H", 0.5, 0.3333, 0.2611], ["H", 0.6667, 0.6667, 0.2611], ["H", 0.8333, 0.0, 0.2611], ["H", 0.6667, 0.1667, 0.2611], ["H", 0.8333, 0.5, 0.2611], ["H", 0.0, 0.8333, 0.2611], ["H", 0.0, 0.3333, 0.2611], ["Hf", 0.7831, 0.027, 0.7714], ["O", 0.5909, 0.8482, 0.7592], ["O", 0.3217, 0.1459, 0.9636], ["O", 0.4745, 0.4947, 0.6459], ["Al", 0.1712, 0.0258, 0.6728], ["Hf", 0.5083, 0.7249, 0.8012], ["N", 0.9321, 0.0672, 0.8574], ["O", 0.4857, 0.9682, 0.9626], ["Hf", 0.676, 0.3213, 0.777], ["N", 0.3325, 0.171, 0.6465], ["O", 0.8484, 0.0133, 0.9182], ["N", 0.1752, 0.1855, 0.6949], ["O", 0.0129, 0.3483, 0.6934], ["O", 0.9408, 0.0808, 0.7447], ["Al", 0.4562, 0.9678, 0.881], ["O", 0.7042, 0.4436, 0.8604], ["O", 0.8532, 0.0073, 0.6884], ["O", 0.6869, 0.6881, 0.6923], ["O", 0.0099, 0.0019, 0.6464], ["Hf", 0.8464, 0.3514, 0.9371], ["O", 0.5108, 0.326, 0.9093], ["O", 0.1815, 0.8392, 0.9636], ["N", 0.833, 0.7122, 0.8379], ["N", 0.3149, 0.938, 0.9099], ["Hf", 0.5283, 0.6842, 0.8884], ["N", 0.406, 0.3518, 0.8532], ["N", 0.5669, 0.6938, 0.8461], ["Al", 0.8587, 0.3562, 0.6725], ["O", 0.1589, 0.8337, 0.6428], ["Al", 0.6373, 0.2973, 0.8867], ["Hf", 0.3872, 0.1719, 0.7284], ["O", 0.0207, 0.4916, 0.9634], ["O", 0.0974, 0.2346, 0.799], ["O", 0.3616, 0.7934, 0.7916], ["N", 0.0228, 0.84, 0.6929], ["N", 0.6804, 0.85, 0.9617], ["Al", 0.1146, 0.1993, 0.733], ["O", 0.0552, 0.6726, 0.8622], ["O", 0.9207, 0.9332, 0.7939], ["O", 0.2039, 0.0352, 0.8167], ["O", 0.5067, 0.0183, 0.6448], ["O", 0.5015, 0.4994, 0.965], ["Hf", 0.8091, 0.8932, 0.8348], ["Al", 0.0154, 0.196, 0.6714], ["Al", 0.8601, 0.8437, 0.6754], ["O", 0.1183, 0.5206, 0.8048], ["O", 0.487, 0.3293, 0.6903], ["Al", 0.3142, 0.8179, 0.9426], ["O", 0.1763, 0.3423, 0.9649], ["O", 0.005, 0.8418, 0.9099], ["O", 0.4193, 0.0232, 0.7484], ["O", 0.3334, 0.5016, 0.6957], ["O", 0.5161, 0.1375, 0.8645], ["O", 0.8324, 0.651, 0.7433], ["Hf", 0.6856, 0.0259, 0.675], ["O", 0.2217, 0.6678, 0.9148], ["Hf", 0.3849, 0.1735, 0.8352], ["Hf", 0.6683, 0.0025, 0.9369], ["Hf", 0.4096, 0.8376, 0.7428], ["N", 0.6953, 0.6688, 0.9066], ["Hf", 0.6062, 0.5127, 0.8284], ["O", 0.6534, 0.6579, 0.792], ["O", 0.3452, 0.0336, 0.691], ["O", 0.9782, 0.5088, 0.6443], ["O", 0.8073, 0.4774, 0.9106], ["O", 0.3334, 0.8288, 0.8564], ["O", 0.7574, 0.1934, 0.7734], ["O", 0.0223, 0.3495, 0.9113], ["N", 0.3561, 0.6932, 0.6452], ["Hf", 0.4937, 0.6673, 0.6741], ["Al", 0.1832, 0.4117, 0.7866], ["O", 0.6685, 0.8442, 0.646], ["Hf", 0.6405, 0.4851, 0.9383], ["Al", 0.3658, 0.3342, 0.8916], ["Hf", 0.3293, 0.8354, 0.6698], ["O", 0.1637, 0.3802, 0.746], ["O", 0.6813, 0.9431, 0.8121], ["Al", 0.174, 0.4871, 0.7138], ["O", 0.8198, 0.6652, 0.964], ["N", 0.6899, 0.3535, 0.9631], ["Al", 0.3268, 0.329, 0.6689], ["O", 0.5258, 0.296, 0.8065], ["O", 0.3557, 0.4898, 0.9057], ["Hf", 0.8652, 0.7096, 0.7865], ["N", 0.5778, 0.3484, 0.7431], ["O", 0.3272, 0.6712, 0.9638], ["N", 0.8526, 0.191, 0.6481], ["N", 0.4889, 0.8446, 0.6983], ["Hf", 0.2019, 0.4864, 0.9346], ["O", 0.016, 0.9837, 0.9629], ["O", 0.667, 0.3328, 0.6447], ["Hf", 0.005, 0.1593, 0.8937], ["Hf", 0.8376, 0.8293, 0.936], ["Hf", 0.6827, 0.5053, 0.7102], ["Al", 0.5095, 0.1959, 0.6659], ["Hf", 0.1934, 0.0101, 0.932], ["O", 0.8203, 0.1718, 0.9639], ["Hf", 0.8639, 0.646, 0.8764], ["O", 0.6707, 0.1967, 0.6894], ["O", 0.21, 0.6546, 0.7368], ["O", 0.0715, 0.754, 0.7812], ["Hf", 0.0256, 0.6944, 0.7227], ["O", 0.8545, 0.6953, 0.6452], ["O", 0.2019, 0.1767, 0.9048], ["Al", 0.2014, 0.7668, 0.8855], ["O", 0.1693, 0.321, 0.6455], ["O", 0.5441, 0.8804, 0.9004], ["N", 0.8694, 0.5202, 0.6963], ["O", 0.218, 0.1385, 0.7558], ["Al", 0.1131, 0.0863, 0.7908], ["O", 0.6947, 0.1883, 0.9096], ["O", 0.1466, 0.677, 0.6873], ["Al", 0.9964, 0.6719, 0.664], ["O", 0.7867, 0.5033, 0.7995], ["O", 0.3683, 0.5198, 0.7962], ["Hf", 0.1752, 0.7138, 0.8134]]}, "structure_after_r2scan": {"lattice_angstrom": [[9.228, 5.328, 0.0], [-9.228, 5.328, 0.0], [0.0, 0.0, 45.085]], "sites_fractional": [["Si", 0.9957, 0.5015, 0.6074], ["Si", 0.1649, 0.8352, 0.6056], ["Si", 0.0014, 0.0017, 0.6083], ["Si", 0.1651, 0.333, 0.6083], ["Si", 0.3342, 0.6703, 0.608], ["Si", 0.3303, 0.1685, 0.6087], ["Si", 0.4935, 0.4982, 0.6087], ["Si", 0.6657, 0.837, 0.6084], ["Si", 0.5012, 0.0045, 0.6068], ["Si", 0.665, 0.336, 0.6079], ["Si", 0.8329, 0.6716, 0.6079], ["Si", 0.8356, 0.1728, 0.6098], ["C", 0.1649, 0.6672, 0.5939], ["C", 0.3332, 0.0022, 0.5938], ["C", 0.1646, 0.1674, 0.5937], ["C", 0.3305, 0.5007, 0.5942], ["C", 0.5014, 0.8377, 0.5936], ["C", 0.4982, 0.3351, 0.5943], ["C", 0.6633, 0.6676, 0.5955], ["C", 0.8339, 0.0028, 0.5953], ["C", 0.6681, 0.1701, 0.5941], ["C", 0.8305, 0.5033, 0.5938], ["C", 0.9987, 0.8358, 0.5932], ["C", 0.0004, 0.3368, 0.5945], ["Si", 0.1663, 0.6661, 0.552], ["Si", 0.3335, 0.0006, 0.5519], ["Si", 0.1662, 0.1666, 0.5522], ["Si", 0.3324, 0.4997, 0.5523], ["Si", 0.5006, 0.8343, 0.552], ["Si", 0.4995, 0.3337, 0.5524], ["Si", 0.6658, 0.6664, 0.5526], ["Si", 0.8335, 0.0007, 0.5527], ["Si", 0.6672, 0.1671, 0.5523], ["Si", 0.8324, 0.5005, 0.5521], ["Si", 0.9996, 0.8339, 0.5517], ["Si", 0.0002, 0.3338, 0.5524], ["C", 0.1667, 0.5, 0.5381], ["C", 0.3333, 0.8333, 0.5381], ["C", 0.1667, 1.0, 0.5381], ["C", 0.3333, 0.3333, 0.5381], ["C", 0.5, 0.6667, 0.5381], ["C", 0.5, 0.1667, 0.5381], ["C", 0.6667, 0.5, 0.5381], ["C", 0.8333, 0.8333, 0.5381], ["C", 0.6667, 1.0, 0.5381], ["C", 0.8333, 0.3333, 0.5381], ["C", 0.0, 0.6667, 0.5381], ["C", 0.0, 0.1667, 0.5381], ["Si", 0.1667, 0.5, 0.4961], ["Si", 0.3333, 0.8333, 0.4961], ["Si", 0.1667, 1.0, 0.4961], ["Si", 0.3333, 0.3333, 0.4961], ["Si", 0.5, 0.6667, 0.4961], ["Si", 0.5, 0.1667, 0.4961], ["Si", 0.6667, 0.5, 0.4961], ["Si", 0.8333, 0.8333, 0.4961], ["Si", 0.6667, 1.0, 0.4961], ["Si", 0.8333, 0.3333, 0.4961], ["Si", 0.0, 0.6667, 0.4961], ["Si", 0.0, 0.1667, 0.4961], ["C", 0.1667, 0.6667, 0.4822], ["C", 0.3333, 0.0, 0.4822], ["C", 0.1667, 0.1667, 0.4822], ["C", 0.3333, 0.5, 0.4822], ["C", 0.5, 0.8333, 0.4822], ["C", 0.5, 0.3333, 0.4822], ["C", 0.6667, 0.6667, 0.4822], ["C", 0.8333, 0.0, 0.4822], ["C", 0.6667, 0.1667, 0.4822], ["C", 0.8333, 0.5, 0.4822], ["C", 0.0, 0.8333, 0.4822], ["C", 0.0, 0.3333, 0.4822], ["Si", 0.1667, 0.6667, 0.4403], ["Si", 0.3333, 0.0, 0.4403], ["Si", 0.1667, 0.1667, 0.4403], ["Si", 0.3333, 0.5, 0.4403], ["Si", 0.5, 0.8333, 0.4403], ["Si", 0.5, 0.3333, 0.4403], ["Si", 0.6667, 0.6667, 0.4403], ["Si", 0.8333, 0.0, 0.4403], ["Si", 0.6667, 0.1667, 0.4403], ["Si", 0.8333, 0.5, 0.4403], ["Si", 0.0, 0.8333, 0.4403], ["Si", 0.0, 0.3333, 0.4403], ["C", 1.0, 0.5, 0.4265], ["C", 0.1667, 0.8333, 0.4265], ["C", 0.0, 0.0, 0.4265], ["C", 0.1667, 0.3333, 0.4265], ["C", 0.3333, 0.6667, 0.4265], ["C", 0.3333, 0.1667, 0.4265], ["C", 0.5, 0.5, 0.4265], ["C", 0.6667, 0.8333, 0.4265], ["C", 0.5, 1.0, 0.4265], ["C", 0.6667, 0.3333, 0.4265], ["C", 0.8333, 0.6667, 0.4265], ["C", 0.8333, 0.1667, 0.4265], ["Si", 1.0, 0.5, 0.3844], ["Si", 0.1667, 0.8333, 0.3844], ["Si", 0.0, 0.0, 0.3844], ["Si", 0.1667, 0.3333, 0.3844], ["Si", 0.3333, 0.6667, 0.3844], ["Si", 0.3333, 0.1667, 0.3844], ["Si", 0.5, 0.5, 0.3844], ["Si", 0.6667, 0.8333, 0.3844], ["Si", 0.5, 1.0, 0.3844], ["Si", 0.6667, 0.3333, 0.3844], ["Si", 0.8333, 0.6667, 0.3844], ["Si", 0.8333, 0.1667, 0.3844], ["C", 0.1667, 0.6667, 0.3705], ["C", 0.3333, 0.0, 0.3705], ["C", 0.1667, 0.1667, 0.3705], ["C", 0.3333, 0.5, 0.3705], ["C", 0.5, 0.8333, 0.3705], ["C", 0.5, 0.3333, 0.3705], ["C", 0.6667, 0.6667, 0.3705], ["C", 0.8333, 0.0, 0.3705], ["C", 0.6667, 0.1667, 0.3705], ["C", 0.8333, 0.5, 0.3705], ["C", 0.0, 0.8333, 0.3705], ["C", 0.0, 0.3333, 0.3705], ["H", 0.1667, 0.6667, 0.3467], ["H", 0.3333, 0.0, 0.3467], ["H", 0.1667, 0.1667, 0.3467], ["H", 0.3333, 0.5, 0.3467], ["H", 0.5, 0.8333, 0.3467], ["H", 0.5, 0.3333, 0.3467], ["H", 0.6667, 0.6667, 0.3467], ["H", 0.8333, 0.0, 0.3467], ["H", 0.6667, 0.1667, 0.3467], ["H", 0.8333, 0.5, 0.3467], ["H", 0.0, 0.8333, 0.3467], ["H", 0.0, 0.3333, 0.3467], ["Si", 0.0045, 0.4978, 0.0001], ["Si", 0.1674, 0.8308, 0.0003], ["Si", 0.0041, 0.9972, 0.9992], ["Si", 0.1677, 0.3296, 0.0006], ["Si", 0.3346, 0.6645, 0.0008], ["Si", 0.3338, 0.1629, 0.999], ["Si", 0.4988, 0.497, 0.0007], ["Si", 0.6675, 0.8308, 0.9988], ["Si", 0.4967, 0.9924, 0.9998], ["Si", 0.6686, 0.3322, 0.9998], ["Si", 0.8313, 0.6625, 0.0006], ["Si", 0.8323, 0.1641, 0.0005], ["C", 0.168, 0.6651, 0.0139], ["C", 0.3337, 0.997, 0.0137], ["C", 0.1679, 0.1635, 0.0135], ["C", 0.3331, 0.4981, 0.0142], ["C", 0.501, 0.8301, 0.0139], ["C", 0.4997, 0.33, 0.0136], ["C", 0.6662, 0.6645, 0.0141], ["C", 0.8364, 0.9987, 0.0129], ["C", 0.6638, 0.1616, 0.0133], ["C", 0.8372, 0.4991, 0.0138], ["C", 0.0001, 0.8297, 0.0134], ["C", 0.9999, 0.3299, 0.0139], ["Si", 0.1665, 0.6664, 0.0559], ["Si", 0.3337, 0.9997, 0.0557], ["Si", 0.1667, 0.1659, 0.0556], ["Si", 0.3335, 0.4999, 0.056], ["Si", 0.5003, 0.8327, 0.0558], ["Si", 0.4997, 0.3324, 0.0555], ["Si", 0.6664, 0.6665, 0.0558], ["Si", 0.8342, 0.9998, 0.0554], ["Si", 0.6654, 0.1654, 0.0556], ["Si", 0.8343, 0.5001, 0.0557], ["Si", 1.0, 0.8326, 0.0557], ["Si", 0.9997, 0.3325, 0.0559], ["C", 0.1667, 0.5, 0.0697], ["C", 0.3333, 0.8333, 0.0697], ["C", 0.1667, 1.0, 0.0697], ["C", 0.3333, 0.3333, 0.0697], ["C", 0.5, 0.6667, 0.0697], ["C", 0.5, 0.1667, 0.0697], ["C", 0.6667, 0.5, 0.0697], ["C", 0.8333, 0.8333, 0.0697], ["C", 0.6667, 1.0, 0.0697], ["C", 0.8333, 0.3333, 0.0697], ["C", 0.0, 0.6667, 0.0697], ["C", 0.0, 0.1667, 0.0697], ["Si", 0.1667, 0.5, 0.1117], ["Si", 0.3333, 0.8333, 0.1117], ["Si", 0.1667, 1.0, 0.1117], ["Si", 0.3333, 0.3333, 0.1117], ["Si", 0.5, 0.6667, 0.1117], ["Si", 0.5, 0.1667, 0.1117], ["Si", 0.6667, 0.5, 0.1117], ["Si", 0.8333, 0.8333, 0.1117], ["Si", 0.6667, 1.0, 0.1117], ["Si", 0.8333, 0.3333, 0.1117], ["Si", 0.0, 0.6667, 0.1117], ["Si", 0.0, 0.1667, 0.1117], ["C", 0.1667, 0.6667, 0.1257], ["C", 0.3333, 0.0, 0.1257], ["C", 0.1667, 0.1667, 0.1257], ["C", 0.3333, 0.5, 0.1257], ["C", 0.5, 0.8333, 0.1257], ["C", 0.5, 0.3333, 0.1257], ["C", 0.6667, 0.6667, 0.1257], ["C", 0.8333, 0.0, 0.1257], ["C", 0.6667, 0.1667, 0.1257], ["C", 0.8333, 0.5, 0.1257], ["C", 0.0, 0.8333, 0.1257], ["C", 0.0, 0.3333, 0.1257], ["Si", 0.1667, 0.6667, 0.1676], ["Si", 0.3333, 0.0, 0.1676], ["Si", 0.1667, 0.1667, 0.1676], ["Si", 0.3333, 0.5, 0.1676], ["Si", 0.5, 0.8333, 0.1676], ["Si", 0.5, 0.3333, 0.1676], ["Si", 0.6667, 0.6667, 0.1676], ["Si", 0.8333, 0.0, 0.1676], ["Si", 0.6667, 0.1667, 0.1676], ["Si", 0.8333, 0.5, 0.1676], ["Si", 0.0, 0.8333, 0.1676], ["Si", 0.0, 0.3333, 0.1676], ["C", 1.0, 0.5, 0.1814], ["C", 0.1667, 0.8333, 0.1814], ["C", 0.0, 0.0, 0.1814], ["C", 0.1667, 0.3333, 0.1814], ["C", 0.3333, 0.6667, 0.1814], ["C", 0.3333, 0.1667, 0.1814], ["C", 0.5, 0.5, 0.1814], ["C", 0.6667, 0.8333, 0.1814], ["C", 0.5, 1.0, 0.1814], ["C", 0.6667, 0.3333, 0.1814], ["C", 0.8333, 0.6667, 0.1814], ["C", 0.8333, 0.1667, 0.1814], ["Si", 1.0, 0.5, 0.2234], ["Si", 0.1667, 0.8333, 0.2234], ["Si", 0.0, 0.0, 0.2234], ["Si", 0.1667, 0.3333, 0.2234], ["Si", 0.3333, 0.6667, 0.2234], ["Si", 0.3333, 0.1667, 0.2234], ["Si", 0.5, 0.5, 0.2234], ["Si", 0.6667, 0.8333, 0.2234], ["Si", 0.5, 1.0, 0.2234], ["Si", 0.6667, 0.3333, 0.2234], ["Si", 0.8333, 0.6667, 0.2234], ["Si", 0.8333, 0.1667, 0.2234], ["C", 0.1667, 0.6667, 0.2374], ["C", 0.3333, 0.0, 0.2374], ["C", 0.1667, 0.1667, 0.2374], ["C", 0.3333, 0.5, 0.2374], ["C", 0.5, 0.8333, 0.2374], ["C", 0.5, 0.3333, 0.2374], ["C", 0.6667, 0.6667, 0.2374], ["C", 0.8333, 0.0, 0.2374], ["C", 0.6667, 0.1667, 0.2374], ["C", 0.8333, 0.5, 0.2374], ["C", 0.0, 0.8333, 0.2374], ["C", 0.0, 0.3333, 0.2374], ["H", 0.1667, 0.6667, 0.2611], ["H", 0.3333, 0.0, 0.2611], ["H", 0.1667, 0.1667, 0.2611], ["H", 0.3333, 0.5, 0.2611], ["H", 0.5, 0.8333, 0.2611], ["H", 0.5, 0.3333, 0.2611], ["H", 0.6667, 0.6667, 0.2611], ["H", 0.8333, 0.0, 0.2611], ["H", 0.6667, 0.1667, 0.2611], ["H", 0.8333, 0.5, 0.2611], ["H", 0.0, 0.8333, 0.2611], ["H", 0.0, 0.3333, 0.2611], ["Hf", 0.7796, 0.0172, 0.7724], ["O", 0.5853, 0.8385, 0.7599], ["O", 0.3221, 0.1448, 0.963], ["O", 0.4704, 0.4915, 0.6454], ["Al", 0.1666, 0.0224, 0.6722], ["Hf", 0.4996, 0.7113, 0.8017], ["N", 0.9371, 0.0662, 0.8566], ["O", 0.4849, 0.9652, 0.9622], ["Hf", 0.6719, 0.3108, 0.7775], ["N", 0.3296, 0.1701, 0.6463], ["O", 0.8435, 0.0051, 0.9168], ["N", 0.1662, 0.1791, 0.6943], ["O", 0.0067, 0.3442, 0.6924], ["O", 0.9271, 0.0642, 0.7433], ["Al", 0.4559, 0.9629, 0.8808], ["O", 0.7067, 0.437, 0.8603], ["O", 0.8488, 0.0026, 0.6871], ["O", 0.6821, 0.6809, 0.6919], ["O", 0.0076, 0.9985, 0.6456], ["Hf", 0.8474, 0.3489, 0.937], ["O", 0.5112, 0.3224, 0.9089], ["O", 0.1803, 0.8351, 0.9633], ["N", 0.8287, 0.7037, 0.8378], ["N", 0.314, 0.9329, 0.9095], ["Hf", 0.5248, 0.6777, 0.8889], ["N", 0.4038, 0.3435, 0.8529], ["N", 0.5605, 0.6802, 0.8467], ["Al", 0.8523, 0.3519, 0.6718], ["O", 0.1567, 0.8309, 0.6425], ["Al", 0.6376, 0.2919, 0.8869], ["Hf", 0.3803, 0.1641, 0.7284], ["O", 0.0204, 0.4899, 0.9631], ["O", 0.0733, 0.2209, 0.7966], ["O", 0.3509, 0.7798, 0.7917], ["N", 0.0176, 0.8346, 0.6922], ["N", 0.6788, 0.8458, 0.961], ["Al", 0.1024, 0.1865, 0.7326], ["O", 0.0553, 0.6673, 0.8617], ["O", 0.9139, 0.9237, 0.7942], ["O", 0.1981, 0.0337, 0.8166], ["O", 0.5025, 0.0134, 0.6446], ["O", 0.4991, 0.4957, 0.9644], ["Hf", 0.8064, 0.8876, 0.8359], ["Al", 0.009, 0.1912, 0.6708], ["Al", 0.8534, 0.8377, 0.6751], ["O", 0.1002, 0.5086, 0.8034], ["O", 0.4812, 0.3266, 0.6909], ["Al", 0.313, 0.8131, 0.9424], ["O", 0.1744, 0.3371, 0.9646], ["O", 0.0044, 0.8385, 0.9095], ["O", 0.4041, 0.0075, 0.7472], ["O", 0.3257, 0.4922, 0.6946], ["O", 0.5174, 0.1329, 0.8646], ["O", 0.8276, 0.6436, 0.7432], ["Hf", 0.6796, 0.0211, 0.6753], ["O", 0.2239, 0.6636, 0.9142], ["Hf", 0.3796, 0.1626, 0.836], ["Hf", 0.6671, 0.9994, 0.9365], ["Hf", 0.4023, 0.8254, 0.7437], ["N", 0.6954, 0.6642, 0.9059], ["Hf", 0.6052, 0.5015, 0.8291], ["O", 0.6414, 0.6406, 0.792], ["O", 0.3414, 0.032, 0.6901], ["O", 0.9737, 0.5058, 0.6437], ["O", 0.8064, 0.4729, 0.9104], ["O", 0.3324, 0.8269, 0.8558], ["O", 0.7468, 0.1792, 0.7716], ["O", 0.023, 0.3452, 0.9112], ["N", 0.3541, 0.6925, 0.6451], ["Hf", 0.4887, 0.6613, 0.6739], ["Al", 0.1663, 0.4014, 0.7854], ["O", 0.6654, 0.8389, 0.6457], ["Hf", 0.6383, 0.4803, 0.9384], ["Al", 0.3639, 0.3272, 0.8917], ["Hf", 0.3245, 0.8317, 0.6701], ["O", 0.1507, 0.3682, 0.7449], ["O", 0.6754, 0.9312, 0.8132], ["Al", 0.1661, 0.4778, 0.7132], ["O", 0.8174, 0.6613, 0.9637], ["N", 0.6896, 0.3502, 0.9626], ["Al", 0.3208, 0.3268, 0.6691], ["O", 0.5202, 0.2804, 0.8069], ["O", 0.354, 0.4822, 0.9056], ["Hf", 0.8575, 0.7011, 0.7867], ["N", 0.5733, 0.3352, 0.7434], ["O", 0.3262, 0.668, 0.9636], ["N", 0.8463, 0.1864, 0.6477], ["N", 0.4836, 0.8379, 0.6982], ["Hf", 0.2013, 0.4817, 0.9347], ["O", 0.0148, 0.9816, 0.9624], ["O", 0.6619, 0.3294, 0.6443], ["Hf", 0.0041, 0.1541, 0.8935], ["Hf", 0.8366, 0.825, 0.9358], ["Hf", 0.6763, 0.4989, 0.7111], ["Al", 0.5047, 0.1936, 0.666], ["Hf", 0.193, 0.0056, 0.9321], ["O", 0.819, 0.1684, 0.9634], ["Hf", 0.8639, 0.6413, 0.8767], ["O", 0.664, 0.1925, 0.6887], ["O", 0.2019, 0.644, 0.736], ["O", 0.0642, 0.7468, 0.782], ["Hf", 0.0193, 0.6875, 0.7219], ["O", 0.8517, 0.6927, 0.6445], ["O", 0.2001, 0.1677, 0.9038], ["Al", 0.2018, 0.7629, 0.8851], ["O", 0.1642, 0.3167, 0.6449], ["O", 0.5452, 0.8773, 0.8996], ["N", 0.861, 0.5145, 0.6956], ["O", 0.2086, 0.1305, 0.7556], ["Al", 0.105, 0.0798, 0.7909], ["O", 0.6973, 0.1848, 0.9093], ["O", 0.1393, 0.6718, 0.6867], ["Al", 0.992, 0.6683, 0.6634], ["O", 0.7803, 0.4945, 0.7993], ["O", 0.3513, 0.5115, 0.7946], ["Hf", 0.1644, 0.7018, 0.8137]]}, "definitions": "The barrier for holes is the channel's valence edge less the insulator's, and that for electrons is the insulator's conduction edge less the channel's. By our own rule, the glass's valence edge passes over one filled level for every 20 anions, which in oxides usually puts it 0.2 to 0.7 eV under the highest, and with nitrogen can put it further. Its conduction edge passes over up to as many empty levels that are spread over fewer than ten atoms.", "run_times": ["r²SCAN and HSE06 on the channel's crystal (8 atoms): 8 s on 16 vCPUs (Intel Xeon).", "melt, quench and vibrations of the glass with PET-MAD, 6 runs (111 atoms): 2,793 to 2,860 s each on 4 vCPUs (AMD EPYC).", "r²SCAN relaxation of the glass in the DFT code, 6 runs (111 atoms): 184 to 657 s each on 16 vCPUs (Intel Xeon).", "levels of the glass in the DFT code, once with HSE06 and twice with dielectric-dependent PBE0, 6 runs (111 atoms): 548 to 743 s each on 16 vCPUs (Intel Xeon).", "melt and quench of the insulator on the channel with PET-MAD, 10 runs (284 atoms): 650 to 2,319 s each on 16 vCPUs (AMD EPYC, Intel Xeon).", "r²SCAN relaxation of the stack in the DFT code, 10 runs (380 atoms): 240 to 732 s each on 16 vCPUs (Intel Xeon)."]}